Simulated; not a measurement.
{"series": "A free film of a compound in the phase polar orthorhombic (Pca2₁) with (001) faces, 6 layers of cations thick, at its crystal's own lattice, with 2 × (OH⁻ added on the polarisation's positive face and H⁺ added on its negative one) in the cell", "what_changes": "the compound", "about": "These values are gathered from the members' own records, and the series may have further members that aren't given here. A pair of members is compared in the methods that have both. The methods disagree on it if two put it in opposite orders, each by more than any stated margin, and it's otherwise too close to tell if one is within that margin. Signs are counted likewise. A percentage is null where the mean size is within the margin. Agreement between methods doesn't show that they're right.", "quantities": [{"quantity": "the film's energy over the compound's usual crystal, against free H2O at 0 K, in meV per cation", "methods_and_checks": ["Single points, in VASP unless another code is named, on r²SCAN+rVV10 structures that the learned potential PET-MAD searched, at 0 K with static nuclei. One-shot HSE06 is HSE06's energy and levels on r²SCAN+rVV10's orbitals, without self-consistency. It hasn't been checked against measurements. A search with twice the effort, from another seed, found a lower form, by over 0.02 J/m², in 3 of 34 films with an ending or moved ions that keep their phase. The largest gain was 0.09 J/m², or 8% of their mean surface energy. The records give the forms so found, but a film with no such start may have missed as much."], "members": [{"member": "HfO2", "note": "It has left its phase, as it was cut, and its middle fits the monoclinic (P2₁/c) crystal.", "r²SCAN+rVV10": 178.0, "r²SCAN": 141.0, "PBEsol": 129.4, "LDA": 118.2, "one-shot HSE06": 140.2, "HSE06": 139.3}, {"member": "ZrO2", "note": "It has left its phase, as it was cut, and its middle fits the monoclinic (P2₁/c) crystal.", "r²SCAN+rVV10": 159.0, "r²SCAN": 122.7, "PBEsol": 110.8, "LDA": 100.3, "one-shot HSE06": 122.8, "HSE06": 122.0}, {"member": "Hf0.5Zr0.5O2", "note": "It has left its phase, as it was cut, and its middle fits the monoclinic (P2₁/c) crystal.", "r²SCAN+rVV10": 164.8, "r²SCAN": 127.0, "PBEsol": 114.3, "LDA": 102.1, "one-shot HSE06": 126.1, "HSE06": 124.8}], "agreement": {"margin": 3.0, "all methods": {"on_each_member's_sign": {"agree": 3, "disagree": 0}, "on_each_pair's_order": {"agree": 2, "disagree": 0, "too_close_to_tell": 1}}, "r²SCAN against r²SCAN+rVV10": {"on_each_member's_sign": {"agree": 3, "disagree": 0}, "on_each_pair's_order": {"agree": 3, "disagree": 0}, "mean_difference": -37.0, "mean_absolute_difference_as_percent_of_the_mean_size": 22.1, "mean_absolute_difference_in_changes_between_members_as_percent_of_their_mean_size": 7.9}, "PBEsol against r²SCAN+rVV10": {"on_each_member's_sign": {"agree": 3, "disagree": 0}, "on_each_pair's_order": {"agree": 3, "disagree": 0}, "mean_difference": -49.1, "mean_absolute_difference_as_percent_of_the_mean_size": 29.4, "mean_absolute_difference_in_changes_between_members_as_percent_of_their_mean_size": 12.1}, "LDA against r²SCAN+rVV10": {"on_each_member's_sign": {"agree": 3, "disagree": 0}, "on_each_pair's_order": {"agree": 2, "disagree": 0, "too_close_to_tell": 1}, "mean_difference": -60.4, "mean_absolute_difference_as_percent_of_the_mean_size": 36.1, "mean_absolute_difference_in_changes_between_members_as_percent_of_their_mean_size": 21.1}, "one-shot HSE06 against r²SCAN+rVV10": {"on_each_member's_sign": {"agree": 3, "disagree": 0}, "on_each_pair's_order": {"agree": 3, "disagree": 0}, "mean_difference": -37.6, "mean_absolute_difference_as_percent_of_the_mean_size": 22.5, "mean_absolute_difference_in_changes_between_members_as_percent_of_their_mean_size": 13.2}, "HSE06 against r²SCAN+rVV10": {"on_each_member's_sign": {"agree": 3, "disagree": 0}, "on_each_pair's_order": {"agree": 2, "disagree": 0, "too_close_to_tell": 1}, "mean_difference": -38.6, "mean_absolute_difference_as_percent_of_the_mean_size": 23.1, "mean_absolute_difference_in_changes_between_members_as_percent_of_their_mean_size": 15.8}}}, {"quantity": "the film's gap, in eV", "methods_and_checks": ["Single points, in VASP unless another code is named, on r²SCAN+rVV10 structures that the learned potential PET-MAD searched, at 0 K with static nuclei. One-shot HSE06 is HSE06's energy and levels on r²SCAN+rVV10's orbitals, without self-consistency. The crystals' ionisation energies in HSE06, one-shot or self-consistent, against 9 from photoemission on oxides and GaN: 7% off on average (our mark is 10%), and 3 are too large in size; the changes between them are 71% off (mark 50%), and 24 of 27 go the right way. This missed our marks. A search with twice the effort, from another seed, found a lower form, by over 0.02 J/m², in 3 of 34 films with an ending or moved ions that keep their phase. The largest gain was 0.09 J/m², or 8% of their mean surface energy. The records give the forms so found, but a film with no such start may have missed as much. With hydrogen on the faces, the levels depend on which of several nearly tied arrangements is lowest. In 33 of our first 94 watered films with several forms, those within 0.1 eV of each other differed by over 0.5 eV in the vacuum's step, and by up to 1.9 eV, or 30% of an ionisation energy. One-shot gaps are wider than self-consistent ones by 10% in TiO2, 32% in CeO2, and within 5% of them in our other compounds that had both."], "members": [{"member": "HfO2", "note": "It has left its phase, as it was cut, and its middle fits the monoclinic (P2₁/c) crystal.", "r²SCAN+rVV10": 4.54, "one-shot HSE06": 5.76, "HSE06": 5.64}, {"member": "ZrO2", "note": "It has left its phase, as it was cut, and its middle fits the monoclinic (P2₁/c) crystal.", "r²SCAN+rVV10": 4.26, "one-shot HSE06": 5.46, "HSE06": 5.36}, {"member": "Hf0.5Zr0.5O2", "note": "It has left its phase, as it was cut, and its middle fits the monoclinic (P2₁/c) crystal.", "r²SCAN+rVV10": 4.44, "one-shot HSE06": 5.65, "HSE06": 5.55}], "agreement": {"margin": 0.05, "all methods": {"on_each_member's_sign": {"agree": 3, "disagree": 0}, "on_each_pair's_order": {"agree": 3, "disagree": 0}}, "one-shot HSE06 against r²SCAN+rVV10": {"on_each_member's_sign": {"agree": 3, "disagree": 0}, "on_each_pair's_order": {"agree": 3, "disagree": 0}, "mean_difference": 1.21, "mean_absolute_difference_as_percent_of_the_mean_size": 27.4, "mean_absolute_difference_in_changes_between_members_as_percent_of_their_mean_size": 7.1}, "HSE06 against r²SCAN+rVV10": {"on_each_member's_sign": {"agree": 3, "disagree": 0}, "on_each_pair's_order": {"agree": 3, "disagree": 0}, "mean_difference": 1.1, "mean_absolute_difference_as_percent_of_the_mean_size": 25.0, "mean_absolute_difference_in_changes_between_members_as_percent_of_their_mean_size": 3.6}}}, {"quantity": "the vacuum's level beside the polarisation's negative face, over that beside its positive one, in eV", "methods_and_checks": ["Single points, in VASP unless another code is named, on r²SCAN+rVV10 structures that the learned potential PET-MAD searched, at 0 K with static nuclei. One-shot HSE06 is HSE06's energy and levels on r²SCAN+rVV10's orbitals, without self-consistency. It hasn't been checked against measurements. A search with twice the effort, from another seed, found a lower form, by over 0.02 J/m², in 3 of 34 films with an ending or moved ions that keep their phase. The largest gain was 0.09 J/m², or 8% of their mean surface energy. The records give the forms so found, but a film with no such start may have missed as much. With hydrogen on the faces, the levels depend on which of several nearly tied arrangements is lowest. In 33 of our first 94 watered films with several forms, those within 0.1 eV of each other differed by over 0.5 eV in the vacuum's step, and by up to 1.9 eV, or 30% of an ionisation energy."], "members": [{"member": "HfO2", "note": "It has left its phase, as it was cut, and its middle fits the monoclinic (P2₁/c) crystal.", "r²SCAN+rVV10": 0.0, "r²SCAN": 0.0, "PBEsol": 0.0, "LDA": 0.0}, {"member": "ZrO2", "note": "It has left its phase, as it was cut, and its middle fits the monoclinic (P2₁/c) crystal.", "r²SCAN+rVV10": 0.0, "r²SCAN": 0.0, "PBEsol": 0.0, "LDA": 0.0}, {"member": "Hf0.5Zr0.5O2", "note": "It has left its phase, as it was cut, and its middle fits the monoclinic (P2₁/c) crystal.", "r²SCAN+rVV10": 0.0, "r²SCAN": 0.0, "PBEsol": 0.0, "LDA": 0.0}], "agreement": {"margin": 0.05, "all methods": {"on_each_member's_sign": {"agree": 0, "disagree": 0, "too_close_to_tell": 3}, "on_each_pair's_order": {"agree": 0, "disagree": 0, "too_close_to_tell": 3}}, "r²SCAN against r²SCAN+rVV10": {"on_each_member's_sign": {"agree": 0, "disagree": 0, "too_close_to_tell": 3}, "on_each_pair's_order": {"agree": 0, "disagree": 0, "too_close_to_tell": 3}, "mean_difference": 0.0, "mean_absolute_difference_as_percent_of_the_mean_size": null, "mean_absolute_difference_in_changes_between_members_as_percent_of_their_mean_size": null}, "PBEsol against r²SCAN+rVV10": {"on_each_member's_sign": {"agree": 0, "disagree": 0, "too_close_to_tell": 3}, "on_each_pair's_order": {"agree": 0, "disagree": 0, "too_close_to_tell": 3}, "mean_difference": 0.0, "mean_absolute_difference_as_percent_of_the_mean_size": null, "mean_absolute_difference_in_changes_between_members_as_percent_of_their_mean_size": null}, "LDA against r²SCAN+rVV10": {"on_each_member's_sign": {"agree": 0, "disagree": 0, "too_close_to_tell": 3}, "on_each_pair's_order": {"agree": 0, "disagree": 0, "too_close_to_tell": 3}, "mean_difference": 0.0, "mean_absolute_difference_as_percent_of_the_mean_size": null, "mean_absolute_difference_in_changes_between_members_as_percent_of_their_mean_size": null}}}]}